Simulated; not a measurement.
{"step": "SiH2CH3* → SiHCH3* + H*", "face": "Ti₅Si₃(0001)", "about": "Part of a network of reactions for the thermal atomic layer deposition of Ti5Si3 on itself. The slab was cut from the crystal at rev-vdW-DF2's lattice (a = 7.444, c = 5.105 Å), and is 7.7 Å thick, with its lowest 53% of atoms held and Si and Ti outermost. In rev-vdW-DF2 it had the lowest surface energy of 13 endings of 3 low-index faces that aren't polar, each in its smallest cell, at chemical potentials midway between those of the film's equilibria with its two neighbouring solids. It's a magnet in rev-vdW-DF2, with up to 0.3 μB on an atom, and the learned potentials that proposed its structures take no spin. In rev-vdW-DF2's tests of this slab with Cl, CO and an adatom, a finer k-mesh than the energies' moved an energy of adsorption by up to 0.005 eV (0.2%), and more held layers by 0.08 eV (3.8%), where the percentages are of those energies' mean size. The moments lie in the slab's held underside, and the calculated crystal has none. They vary by a few μB a cell with the method and the k-mesh, at little cost in energy. r²SCAN+rVV10 would make the clean slab a stronger magnet, and 10 meV an atom lower than without spin, but that state isn't used.", "method": "Plane-wave PAW DFT in our DFT code. rev-vdW-DF2 made the structures and vibrations, from starts that learned potentials proposed, and r²SCAN+rVV10, optB88-vdW and RPBE are single points on those structures. optB88-vdW is close kin to rev-vdW-DF2, so their agreement shows little, and RPBE has no dispersion, so it binds large fragments too weakly. A star marks what is adsorbed. Each fragment is alone in its cell on a clean face, where a film that grows is crowded and rough. Energies are electronic, with no zero-point energy unless they say so. The slab is Ti54Si36, with its lowest 48 atoms held, in a cell of 1.44 nm² by 25 Å, with a dipole correction. Its k-mesh is 2×2 shifted for structures and 3×3 shifted for energies, which are extrapolated from a Gaussian smearing of 0.2 eV. Each energy had a search for lower electronic states. rev-vdW-DF2's also tested for a magnet, and the other methods have spin only where it found one. Wavenumbers are with the slab held still, so by the reduced mass the stretch of a bond to one of its atoms is too low, by up to about half where that atom is much the lighter. Reactants and products are each at their lowest found, and apart, from runs that aren't among those timed here. Atoms count as bonded within 1.22 times the sum of their covalent radii plus 0.1 Å, and hollows of different stacking aren't told apart.", "search": "The learned potential PET-MAD began 18 scans and 40 guesses with the bonds half made, and refined the lowest, which it also tried at 24 other places. Another learned potential climbed from 32 copies of the lowest tops. DFT tried 3 of the lowest paths, and a lower one may exist. Moves between sites and conformers are taken to be faster than the step. One calculator jumped between all these structures, which is the likely cause of any warning on its trajectory's energy.", "known_errors": ["Against 15 barriers of small molecules on Ru, Rh, Ir and NiAl, derived from measurements (three are those of functionals that match molecular beams, one of them RPBE), the mean absolute error was 0.41 eV (46% of the mean size) in rev-vdW-DF2, 0.50 (55%) in r²SCAN+rVV10, 0.35 (39%) in optB88-vdW and 0.16 (18%) in RPBE. On average rev-vdW-DF2 put the 7 from the gas 0.56 eV (77%) too low, the 5 splittings on the surface 0.29 eV (31%) too low and the 3 recombinations 0.28 eV (22%) too high. In rev-vdW-DF2, 29 differences between them of over 0.2 eV (0.87 on average) were 58% off, and 86% had the right sign. So rev-vdW-DF2 missed our pass mark (0.2 eV and 25%, with differences under 50% off and 85% right in sign). RPBE met it. Trends between faces are barely tested. No measured case had a halogen, a precursor or a large ligand, or was on Mo or a silicide.", "A random 162 steps were searched again on PET-MAD alone, about three times as hard and from another seed. In rev-vdW-DF2 its top was over 0.1 eV lower (about 14% of a typical barrier) in 24, and that much higher in 11. Only 10 of the lower ones were converged saddles that lead to the products, and those were at most 0.5 eV lower.", "As a test of the program alone, VASP made r²SCAN+rVV10 single points on the same structures for 1099 steps of smaller fragments without spin. Its barriers differed from our DFT code's by a mean 0.004 eV (0.6% of their mean size), and by at most 0.03."], "outcome": "The top is a saddle that was converged on DFT's forces, with a negative curvature along its mode. DFT relaxations from its two sides gave the structures before and after it. Those could stop at 0.05 eV/Å, so either may be a shelf and no true minimum.", "top_above_the_reactants_eV": {"rev-vdW-DF2": 0.66, "r²SCAN+rVV10": 0.78, "optB88-vdW": 0.69, "RPBE": 0.83, "range": "0.17 eV, 23% of their mean size (0.12 eV without RPBE)"}, "reaction_energy_eV": {"rev-vdW-DF2": -0.54, "r²SCAN+rVV10": -0.56, "optB88-vdW": -0.52, "RPBE": -0.44, "range": "0.12 eV, 23% of their mean size (0.04 eV without RPBE)", "signs": "agree"}, "rates": {"about": "By transition-state theory, at kT/h over the highest in free energy of the top and the two sides, with no tunnelling, diffusion or count of equivalent paths. Where two fragments meet, a constant is per site, and is to be multiplied by both coverages. The adsorbate's atoms vibrate harmonically on a rigid slab, with imaginary modes and those under 50 cm⁻¹ raised to that, which understates the entropy of what is loosely bound.", "°C": [200, 300, 400], "forward": {"rev-vdW-DF2_zero_point_change_to_the_top_eV": -0.05, "rev-vdW-DF2_prefactor_over_the_top_at_300_°C_per_s": "4.9e+12", "log10_rate_constant_per_s": {"rev-vdW-DF2": [6.1, 7.3, 8.1], "r²SCAN+rVV10": [4.9, 6.3, 7.2], "optB88-vdW": [5.9, 7.1, 8.0], "RPBE": [4.3, 5.8, 6.9], "range": [1.8, 1.5, 1.2], "range_without_RPBE": [1.2, 1.0, 0.9]}}, "backward": {"rev-vdW-DF2_zero_point_change_to_the_top_eV": -0.02, "rev-vdW-DF2_prefactor_over_the_top_at_300_°C_per_s": "8.1e+12", "log10_rate_constant_per_s": {"rev-vdW-DF2": [0.3, 2.5, 4.1], "r²SCAN+rVV10": [-1.1, 1.4, 3.1], "optB88-vdW": [0.3, 2.5, 4.1], "RPBE": [-0.5, 1.9, 3.6], "range": [1.4, 1.1, 1.0], "range_without_RPBE": [1.4, 1.1, 1.0]}}}, "in_rev-vdW-DF2": {"apart": {"SiH2CH3*": "Si to 3 Ti; H to 1 Ti (×2)", "SiHCH3*": "H to 1 Ti (×2); Si to 3 Ti", "H*": "H to 3 Ti"}, "along_the_path": {"before": {"eV_against_the_top_on_the_structures_mesh": -0.02, "parting_Si5–H6_Å": 1.73, "bonded": "C to 1 Ti; H to 1 Ti (×2); Si to 3 Ti; H to 3 Ti"}, "top": {"eV_against_the_top_on_the_structures_mesh": 0.0, "parting_Si5–H6_Å": 1.97, "bonded": "C to 1 Ti; H to 1 Ti (×2); Si to 3 Ti; H to 3 Ti"}, "after": {"eV_against_the_top_on_the_structures_mesh": -0.54, "parting_Si5–H6_Å": 3.11, "bonded": "C to 1 Ti; H to 1 Ti (×3); Si to 3 Ti"}}, "at_the_top": {"bonds_to_the_slab_Å": {"C1–Ti(s)": [2.59], "H2–Ti(s)": [2.06], "Si5–Ti(s)": [2.48, 2.74, 2.75], "H6–Ti(s)": [1.9, 1.91, 1.92], "H7–Ti(s)": [1.96]}, "own_bonds_Å": {"C1–H2": 1.14, "C1–H3": 1.1, "C1–H4": 1.1, "C1–Si5": 1.92, "Si5–H7": 1.61}, "bader_charge_e": -1.06, "bader_charges_e": {"C1": -0.75, "H2": -0.04, "H3": 0.04, "H4": 0.04, "Si5": 1.01, "H6": -0.68, "H7": -0.67}, "work_function_eV": {"clean": 4.54, "with_it": 4.38}, "d_band_centre_of_the_bonded_atoms_when_clean_eV": 0.95, "moment_of_the_cell_μB": {"clean": 2.07, "with_it": 2.1}, "largest_move_of_a_slab_atom_Å": 0.13, "wavenumbers_cm-1": "516i 146 151 209 217 253 270 624 634 739 789 1083 1271 1302 1312 1331 1425 1547 2550 2958 3024", "structure_Å": "C1 0.00 0.00 2.47; H2 0.22 -0.92 1.84; H3 -0.89 -0.29 3.05; H4 0.88 0.05 3.13; Si5 -0.30 1.74 1.71; H6 -0.07 1.61 -0.23; H7 1.22 2.27 1.78; Ti(s) -0.03 -0.29 -0.10; Ti(s) -1.71 2.59 -0.13; Ti(s) 1.57 2.55 -0.13"}}, "doubts": ["Some of these results are doubtful; see the notes after them."], "notes_on_the_results": {"doubts": ["SiH2CH3* has no spin in r²SCAN+rVV10, which would make the slab a stronger magnet. Its energy includes rev-vdW-DF2's change with spin less the clean slab's, of -0.01 eV.", "SiH2CH3* had the program's warning on its electronic state: unconfirmed state.", "SiHCH3* has no spin in r²SCAN+rVV10, which would make the slab a stronger magnet. Its energy includes rev-vdW-DF2's change with spin less the clean slab's, of -0.01 eV.", "SiHCH3* had the program's warning on its electronic state: unconfirmed state.", "H* has no spin in r²SCAN+rVV10, which would make the slab a stronger magnet. Its energy includes rev-vdW-DF2's change with spin less the clean slab's, of -0.03 eV.", "H* had the program's warning on its electronic state: changed order, unconfirmed state.", "The top has no spin in r²SCAN+rVV10, which would make the slab a stronger magnet. Its energy includes rev-vdW-DF2's change with spin less the clean slab's, of -0.01 eV.", "The top had the program's warning on its electronic state: unconfirmed state."]}, "run_times": ["a search for a fragment's poses with the learned potential PET-MAD (97 atoms): 226 s on 16 vCPUs (AMD EPYC).", "a search for a step's saddles with the learned potential PET-MAD (97 atoms): 1,156 s on 16 vCPUs (AMD EPYC).", "rev-vdW-DF2 search for a saddle and its ends in our DFT code, with the learned potential PET-MAD choosing the steps (97 atoms): 2,872 s on 16 vCPUs (AMD EPYC).", "rev-vdW-DF2 relaxation of a slab in our DFT code (90 atoms): 360 s on 16 vCPUs (AMD EPYC).", "rev-vdW-DF2 single point on a slab in our DFT code, with a search for lower electronic states, 5 runs (90 to 97 atoms): 38 to 9,352 s each on 16 vCPUs (AMD EPYC, Intel Xeon).", "r²SCAN+rVV10 single point on a slab in our DFT code, with a search for lower electronic states, 2 runs (90 to 97 atoms): 226 to 334 s each on 16 vCPUs (AMD EPYC, Intel Xeon).", "optB88-vdW single point on a slab in our DFT code, with a search for lower electronic states, 2 runs (90 to 97 atoms): 889 to 2,331 s each on 16 vCPUs (AMD EPYC, Intel Xeon).", "RPBE single point on a slab in our DFT code, with a search for lower electronic states, 2 runs (90 to 97 atoms): 1,004 to 1,175 s each on 16 vCPUs (AMD EPYC).", "searches for saddles and their ends with a learned potential, and not DFT (97 atoms): 21 s on one shared H100.", "rev-vdW-DF2 force constants of an adsorbate by finite differences in our DFT code, 2 runs (97 atoms): 1,102 to 1,526 s each on 16 vCPUs (AMD EPYC, Intel Xeon)."]}